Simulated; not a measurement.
{"formula": "Cs2PrSmS4", "space_group": "P2/m", "property": "effective masses", "method": {"name": "r²SCAN+rVV10 without spin–orbit coupling or phonons, as the bare bands' conductivity masses, averaged over each edge's carriers at 300 K", "program": "Our DFT code and BoltzTraP2 26.3.1", "known_error": "We have no test with 4f electrons in the core, and in our tests against HSE06 with spin–orbit coupling, r²SCAN's mean masses were 8% off for the electrons of 12 semiconductors and 13% off for the holes of nine, which were mostly too light."}, "notes": ["A carrier's mass is the harmonic mean over directions.", "The distance to the next band is the least at one k-point, among the states within 0.1 eV of the edge.", "Real 4f levels, which are left out, can lie within the gap, and then take the place of a band edge.", "The remaining notes are on the crystal's structure and ground state.", "Pr and Sm are calculated as trivalent, with their 4f electrons held in the core, so those moments and levels are left out. Their PAW files are pslibrary's, regenerated with an added f projector that was set by agreement with VASP.", "Sm's empty 4f level may really lie below the conduction band, and narrow the gap.", "The gap in r²SCAN+rVV10 is usually too narrow, unless a real 4f level lies inside it."], "values": {"electron_mass_mₑ": 0.51, "electron_masses_by_direction_mₑ": {"along b": 0.46, "along a": 0.48, "normal to the ab plane": 0.61}, "electron_density_of_states_mass_mₑ": 1.2, "effective_density_of_conduction_states_at_300_K_per_cm3": 3.2e+19, "conduction_bottom_at": "Γ", "distance_to_the_next_conduction_band_eV": 0.0, "hole_mass_mₑ": 1.0, "hole_masses_by_direction_mₑ": {"along a": 0.75, "along b": 0.75, "normal to the ab plane": 3.9}, "hole_density_of_states_mass_mₑ": 1.9, "effective_density_of_valence_states_at_300_K_per_cm3": 6.7e+19, "valence_top_at": "Γ", "distance_to_the_next_valence_band_eV": 0.0}, "structure": {"cell": {"a": 7.265, "b": 4.194, "c": 8.412, "beta": 106.72}, "sites": [["Cs", "1a", 0, 0, 0], ["Cs", "1e", 0.5, 0.5, 0], ["Pr", "1f", 0, 0.5, 0.5], ["Sm", "1g", 0.5, 0, 0.5], ["S", "2m", 0.2347, 0, 0.6891], ["S", "2n", 0.2758, 0.5, 0.3128]], "relaxed_in": "r²SCAN+rVV10", "starting_structure": "a calculated one from the Alexandria database"}, "ground_state": {"method": "r²SCAN+rVV10", "program": "our DFT code", "energy_above_hull_meV_per_atom": 5, "magnetic_order_without_4f_moments": "none"}, "notes_on_the_results": {"notes": ["Two bands meet at the valence top, to within 5 meV."]}, "run_times": {"this_property": ["Our DFT code, r²SCAN+rVV10 single point with band energies (8 atoms, 36 k-points, bands at 64 k-points): 20 s on 4 vCPUs (Intel Xeon).", "Our DFT code, r²SCAN+rVV10 single point with band energies, 5 runs (8 atoms, 36 k-points): from 6 s (bands at 128 k-points) to 15 s (bands at 261 k-points) on 16 vCPUs, summing to 50 s.", "BoltzTraP2, band interpolation and Boltzmann transport (8 atoms, 7 bands, 710 irreducible k-points): 36 s on 4 vCPUs (AMD EPYC).", "Together these used 17 vCPU-minutes."]}}